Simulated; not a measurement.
{"formula": "TaFeSi", "space_group": "Pnma", "property": "magnetic ground state among collinear orders", "method": {"name": "r²SCAN", "program": "dft", "known_error": "On metals of V to Ni other than oxides and halides in our tests, it told rightly whether a magnet has a net moment or is an antiferromagnet in 82 of 96, made strong magnets' net moments 14% too large on average, and gave moments to 13 of 22 that have no magnetic order."}, "notes": ["The moments are spins alone, and a site's is that within a sphere whose radius is about 0.4 of its atom's shortest bond.", "The values with spin–orbit coupling rest on a further run, with no atom moved and the spins started along c. All the others leave it out.", "r²SCAN can give a metal moments that are too large, or that the real one lacks, and can choose the wrong order."], "caution": "Some of these results are doubtful; see the notes after them.", "structure": {"cell": {"a": 6.292, "b": 3.513, "c": 7.401}, "sites": [["Ta", "4c", 0.0328, 0.25, 0.1681], ["Fe", "4c", 0.1374, 0.25, 0.564], ["Si", "4c", 0.2673, 0.25, 0.8698]], "relaxed_in": "r²SCAN", "starting_structure": "a calculated one from the Materials Project"}, "values": {"magnetic_order": "antiferromagnetic", "kind_of_order_is_decided_in_this_method": true, "net_moment_μB_per_formula_unit": 0.0, "site_moments_μB": {"Fe": [2.17, -2.17]}, "with_spin_orbit": {"sizes_of_spin_moments_μB": {"Fe": 2.18}}, "without_it_on_the_same_k_points": {"sizes_of_spin_moments_μB": {"Fe": 2.18}}, "list_of_orders": [{"order": "the ground state's order (spins opposed in none of the Fe–Fe pairs at 2.64 Å and all at 4.18 Å)", "energy_meV_per_magnetic_atom": -88}, {"order": "spins opposed in none of the Fe–Fe pairs at 2.64 Å and half at 4.18 Å", "energy_meV_per_magnetic_atom": -58}, {"order": "spins opposed in all of the Fe–Fe pairs at 2.64 Å and all at 4.18 Å", "energy_meV_per_magnetic_atom": -13.8}, {"order": "parallel spins", "energy_meV_per_magnetic_atom": 0}]}, "ground_state": {"method": "r²SCAN", "program": "dft", "energy_above_hull_meV_per_atom": 0}, "notes_on_the_results": {"notes": ["By their coarse meshes of k-points, the list's energies can be several meV off.", "Learned potentials relaxed some other structures of this formula and put them higher, and DFT didn't calculate them, so one may still be lower.", "Spins are parallel out to 3.51 Å, and opposed in all of the Fe–Fe pairs at 4.18 Å and in all at 4.33 Å. The spins form (100) layers 1.4 to 1.7 Å apart, two up and two down.", "This is the lowest state found from 26 collinear starts. The list's distances and energies, per Fe, are from rougher runs with fewer k-points, on one structure close to the final one. With the two compared states relaxed and with the full k-points, this state lies 80 meV per Fe below parallel spins. The list leaves out further states, from +12.4 up."]}}